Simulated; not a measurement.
{"material": "TaSi₂ on 6H-SiC(0001)", "family": "contacts to silicon carbide", "design": {"semiconductor": "6H-SiC", "face": "(0001)", "contact": "TaSi2"}, "name": "TaSi₂ on 6H-SiC(0001)", "semiconductor": "6H-SiC", "semiconductor_face": "(0001)", "contact": "TaSi2", "contact_structure": "CrSi₂ type", "contact_space_group": "P6_222", "spin": "none, so any magnetic order is left out", "terminating_element": null, "segregated_element": null, "method": "Periodic cells of alternating semiconductor and contact, each with two interfaces and its own orientation of the contact, which takes the strain. The learned potential PET-MAD chose each cell's endings and arrangement. Our DFT code then relaxed all but the semiconductor's middle in r²SCAN (PAW, 480 eV). A barrier joins r²SCAN's Fermi level to the bulk's HSE06 band edges through the electrostatic potential in that middle, with spin–orbit coupling in the valence edge. It is the named face's, and the interface energy is the mean of that face's and the opposite one's. The interface energy is against the bulk semiconductor and the strained contact, whose strain energy is the learned potential's, at the chemical potentials given, which are in the middle of any range that is left free, and against the pure element for any added atoms. That with no reservoir has each cell at the potentials that favour it least, of those that the two crystals allow. A relaxation has settled once its forces are under 0.12 eV/Å and the next step promises under 0.03 eV, or once they are under 0.35 eV/Å and two steps have gained under 0.03 eV.", "check_against_measurements": {"summary": "This method failed its comparison with measurements on such contacts. Against 8 published barriers of cleanly laid or reacted contacts on bare 6H-SiC, it was 0.39 eV off (root mean square), and 0.18 eV too high on average. Seven more, on oxygen-covered 3C-SiC, were 0.71 eV too low. Over all 15, the difference between two contacts was 0.51 eV off, which is worse than the 0.41 eV of predicting none, and had the right sign in only 12 of 23 pairs that differ by 0.2 eV or more. Most compounds, and interface energies, are unchecked. The calculated gaps are 0.11 to 0.14 eV under the measured ones in Hara's thesis (Kyoto University). So these values are this method's, and aren't known to be a real contact's.", "properties": {}}, "notes": ["on this polar face the barrier is rough, as the potential's slope in the semiconductor's middle is followed in a straight line to the face", "every interface is clean and at 0 K; the search lets the outer 3 to 4 Å of each crystal mix, which for a reactive metal can take up most or all of the contact, as that may be only 11 Å thick", "the search is short and can miss the lowest arrangement, and the barriers have no image lowering or band bending", "the k-mesh is shifted to leave out the zone's centre, so states at a band's very edge aren't sampled; a negative barrier means that the Fermi level lies in the band, and its size is rough", "VASP supplied the band edges' small steps from the k-mesh to the true extrema, and the spin–orbit shift", "the search could add or remove outer atoms, so the element that meets the contact needn't be the one that usually ends this face"], "electron_barrier_eV": 1.43, "hole_barrier_eV": 1.48, "hse06_band_gap_eV": 2.91, "interface_energy_J_per_m2": 2.55, "interface_energy_with_no_reservoir_J_per_m2": 2.65, "values_are": "means over the cells", "cells_without_a_result": 0, "barrier_standard_error_eV": 0.19, "barrier_standard_error_is": "from the 0.27 eV by which such a contact's cells usually scatter", "chemical_potentials_against_the_elements_eV": {"Si": -0.35, "C": -0.37, "Ta": -0.69}, "cells": [{"contact_face": "(0001)", "contact_strains_percent": [-1.7, -1.7], "area_angstrom2": 57.4, "formula": "C64Si105Ta19", "electron_barrier_eV": 1.39, "hole_barrier_eV": 1.51, "interface_energy_J_per_m2": 2.43, "rough_electron_barrier_at_the_opposite_face_eV": 1.49, "k_mesh": [4, 4, 1], "largest_force_eV_per_angstrom": 0.095, "relaxation_settled": true, "thickest_mixed_layer_angstrom": 0.0, "contact_atoms": 61, "contact_atoms_over_3.6_angstrom_from_the_semiconductors": 43, "structure_from_the_learned_potential": {"lattice_angstrom": [[-1.538, -7.993, 0.0], [6.153, -5.329, 0.0], [3.088, 0.868, 38.429]], "species": ["Si", "Si", "Ta", "Ta", "Si", "Si", "Si", "Si", "Ta", "Ta", "Si", "Si", "Si", "Si", "Si", "Si", "C", "C", "C", "C", "C", "C", "C", "Si", "Si", "Si", "Si", "Si", "Si", "Si", "C", "C", "C", "C", "C", "C", "C", "Si", "Si", "Si", "Si", "Si", "Si", "Si", "C", "C", "C", "C", "C", "C", "C", "Si", "Si", "Si", "Si", "Si", "Si", "Si", "C", "C", "C", "C", "C", "C", "C", "Si", "Si", "Si", "Si", "Si", "Si", "Si", "C", "C", "C", "C", "C", "C", "C", "Si", "Si", "Si", "Si", "Si", "Si", "Si", "C", "C", "C", "C", "C", "C", "C", "Si", "Si", "Si", "Si", "Si", "Si", "Si", "C", "C", "C", "C", "C", "C", "C", "Si", "Si", "Si", "Si", "Si", "Si", "Si", "C", "C", "C", "C", "C", "C", "C", "Si", "Si", "Si", "Si", "Si", "Si", "Si", "C", "C", "C", "C", "C", "C", "C", "Si", "Si", "Si", "Si", "Si", "Si", "Si", "C", "Si", "Si", "Si", "Si", "Ta", "Ta", "Ta", "Si", "Si", "Ta", "Si", "Si", "Si", "Si", "Ta", "Si", "Si", "Ta", "Ta", "Ta", "Ta", "Si", "Si", "Si", "Si", "Si", "Si", "Si", "Si", "Si", "Ta", "Ta", "Ta", "Si", "Si", "Si", "Si", "Si", "Si", "Ta", "Ta", "Ta", "Si", "Si", "Si"], "cartesian_positions_angstrom": [[3.278, -10.24, -14.616], [-0.231, -3.968, -14.612], [-0.835, -6.647, -14.468], [3.878, -7.559, -14.464], [1.217, -8.391, -14.442], [1.834, -5.814, -14.432], [0.346, -1.242, -14.377], [4.241, -4.968, -14.374], [2.29, -3.106, -14.287], [4.603, -9.768, -12.515], [-0.184, -2.26, -12.321], [3.255, -11.958, -12.308], [1.913, -9.831, -12.23], [1.161, -4.403, -12.217], [0.323, -6.707, -12.206], [2.695, -7.5, -12.207], [-0.001, -1.78, -10.466], [4.622, -4.45, -10.454], [1.536, -9.79, -10.368], [0.01, -7.078, -10.367], [3.049, -7.131, -10.364], [1.547, -4.423, -10.35], [4.612, -9.763, -10.307], [4.605, -6.227, -9.844], [-0.002, -8.88, -9.826], [3.081, -3.561, -9.768], [4.617, -11.528, -9.763], [-0.018, -3.555, -9.734], [1.546, -6.205, -9.717], [3.086, -8.903, -9.718], [4.614, -6.218, -7.921], [-0.006, -8.886, -7.91], [3.087, -3.56, -7.875], [4.611, -11.555, -7.867], [0.003, -3.542, -7.854], [1.538, -6.212, -7.846], [3.067, -8.881, -7.84], [6.151, -5.338, -7.257], [1.545, -2.662, -7.244], [4.611, -7.985, -7.239], [3.085, -5.332, -7.239], [1.526, -7.996, -7.235], [-0.006, -5.326, -7.23], [3.079, -10.663, -7.228], [3.076, -10.66, -5.338], [1.531, -7.994, -5.342], [-0.004, -5.328, -5.34], [4.613, -7.988, -5.345], [3.08, -5.33, -5.345], [1.541, -2.663, -5.348], [-0.002, -0.006, -5.355], [3.077, -3.553, -4.719], [-0.003, -8.883, -4.719], [4.614, -11.55, -4.72], [3.075, -8.881, -4.721], [1.538, -6.217, -4.72], [-0.0, -3.55, -4.722], [4.616, -6.216, -4.718], [3.077, -3.553, -2.831], [0.0, -8.882, -2.831], [4.615, -11.546, -2.831], [3.077, -8.882, -2.831], [1.538, -6.217, -2.831], [0.0, -3.553, -2.831], [4.615, -6.217, -2.831], [1.538, -4.441, -2.204], [0.0, -1.776, -2.204], [4.615, -4.441, -2.204], [1.538, -9.77, -2.204], [0.0, -7.105, -2.204], [4.615, -9.77, -2.204], [3.077, -7.105, -2.204], [1.538, -4.441, -0.317], [0.0, -1.776, -0.317], [4.615, -4.441, -0.317], [1.538, -9.77, -0.317], [0.0, -7.105, -0.317], [4.615, -9.77, -0.317], [3.077, -7.105, -0.317], [3.077, -10.658, 0.314], [1.538, -7.993, 0.314], [0.0, -5.329, 0.314], [4.615, -7.993, 0.314], [3.077, -5.329, 0.314], [1.538, -2.664, 0.314], [0.0, 0.0, 0.314], [3.077, -10.658, 2.206], [1.538, -7.993, 2.206], [0.0, -5.329, 2.206], [4.615, -7.993, 2.206], [3.077, -5.329, 2.206], [1.538, -2.664, 2.206], [0.0, 0.0, 2.206], [1.538, -4.441, 2.831], [0.0, -1.776, 2.831], [4.615, -4.441, 2.831], [1.538, -9.77, 2.831], [0.0, -7.105, 2.831], [4.615, -9.77, 2.831], [3.077, -7.105, 2.831], [1.542, -4.438, 4.72], [-0.003, -1.776, 4.72], [4.613, -4.44, 4.724], [1.54, -9.77, 4.72], [-0.002, -7.104, 4.721], [4.618, -9.768, 4.719], [3.076, -7.107, 4.721], [3.078, -3.549, 5.357], [-0.001, -8.884, 5.341], [4.611, -11.542, 5.351], [3.08, -8.886, 5.347], [1.538, -6.214, 5.343], [0.005, -3.552, 5.348], [4.611, -6.217, 5.351], [1.536, -6.211, 7.23], [3.084, -8.887, 7.234], [-0.0, -8.884, 7.226], [0.012, -3.553, 7.237], [4.606, -11.539, 7.242], [4.608, -6.218, 7.244], [3.074, -3.545, 7.258], [1.544, -7.993, 7.837], [-1.534, -7.988, 7.848], [4.625, -8.007, 7.862], [-0.005, -5.33, 7.869], [3.065, -5.322, 7.876], [1.537, -2.657, 7.885], [3.072, -10.652, 7.905], [1.547, -7.99, 9.706], [0.001, -0.004, 9.731], [4.638, -8.007, 9.746], [-0.018, -5.341, 9.763], [3.06, -5.328, 9.79], [3.062, -10.642, 9.824], [1.532, -2.65, 9.817], [4.619, -6.23, 10.318], [0.024, -8.83, 10.372], [1.513, -6.249, 10.386], [4.602, -11.558, 10.447], [-0.005, -3.582, 10.444], [3.083, -8.838, 10.453], [3.056, -3.551, 10.478], [4.614, -6.225, 12.141], [1.013, -6.191, 12.757], [0.517, -8.916, 12.774], [5.141, -9.815, 12.86], [2.549, -10.642, 12.932], [1.534, -3.563, 12.972], [4.581, -12.438, 12.992], [3.108, -8.017, 13.017], [3.366, -5.31, 13.117], [-0.295, -1.819, 13.111], [0.768, -7.565, 15.067], [4.922, -11.089, 15.14], [1.198, -4.908, 15.16], [2.756, -9.373, 15.158], [1.865, -2.227, 15.173], [5.358, -8.468, 15.202], [5.843, -5.786, 15.201], [3.376, -6.671, 15.206], [3.852, -4.002, 15.226], [2.298, -5.788, 17.366], [3.839, -10.234, 17.357], [0.762, -1.35, 17.369], [4.857, -4.961, 17.398], [0.244, -4.08, 17.379], [1.767, -8.5, 17.341], [2.814, -3.055, 17.388], [4.362, -7.509, 17.392], [-0.246, -6.629, 17.336], [2.516, -10.622, 19.558], [5.593, -7.075, 19.557], [0.962, -6.207, 19.562], [4.61, -12.45, 19.572], [1.531, -3.57, 19.568], [3.067, -8.012, 19.57], [3.62, -5.392, 19.559], [5.161, -9.84, 19.561], [0.56, -8.925, 19.566], [1.217, -4.935, 21.733], [2.777, -9.378, 21.804], [5.844, -5.813, 21.771], [3.856, -4.022, 21.725], [5.369, -8.447, 21.725], [0.766, -7.568, 21.795], [4.91, -11.086, 21.807], [1.854, -2.204, 21.736], [3.381, -6.654, 21.769]]}, "structure_relaxed_in_r2scan": {"lattice_angstrom": [[-1.538, -7.993, 0.0], [6.153, -5.329, 0.0], [3.084, 0.842, 38.472]], "species": ["Si", "Si", "Ta", "Ta", "Si", "Si", "Si", "Si", "Ta", "Ta", "Si", "Si", "Si", "Si", "Si", "Si", "C", "C", "C", "C", "C", "C", "C", "Si", "Si", "Si", "Si", "Si", "Si", "Si", "C", "C", "C", "C", "C", "C", "C", "Si", "Si", "Si", "Si", "Si", "Si", "Si", "C", "C", "C", "C", "C", "C", "C", "Si", "Si", "Si", "Si", "Si", "Si", "Si", "C", "C", "C", "C", "C", "C", "C", "Si", "Si", "Si", "Si", "Si", "Si", "Si", "C", "C", "C", "C", "C", "C", "C", "Si", "Si", "Si", "Si", "Si", "Si", "Si", "C", "C", "C", "C", "C", "C", "C", "Si", "Si", "Si", "Si", "Si", "Si", "Si", "C", "C", "C", "C", "C", "C", "C", "Si", "Si", "Si", "Si", "Si", "Si", "Si", "C", "C", "C", "C", "C", "C", "C", "Si", "Si", "Si", "Si", "Si", "Si", "Si", "C", "C", "C", "C", "C", "C", "C", "Si", "Si", "Si", "Si", "Si", "Si", "Si", "C", "Si", "Si", "Si", "Si", "Ta", "Ta", "Ta", "Si", "Si", "Ta", "Si", "Si", "Si", "Si", "Ta", "Si", "Si", "Ta", "Ta", "Ta", "Ta", "Si", "Si", "Si", "Si", "Si", "Si", "Si", "Si", "Si", "Ta", "Ta", "Ta", "Si", "Si", "Si", "Si", "Si", "Si", "Ta", "Ta", "Ta", "Si", "Si", "Si"], "cartesian_positions_angstrom": [[3.292, -10.227, -14.601], [-0.22, -3.963, -14.606], [-0.796, -6.624, -14.502], [3.874, -7.565, -14.486], [1.257, -8.373, -14.416], [1.818, -5.816, -14.426], [0.376, -1.246, -14.371], [4.242, -4.95, -14.366], [2.303, -3.102, -14.266], [4.614, -9.763, -12.503], [-0.116, -2.242, -12.306], [3.209, -11.968, -12.291], [1.923, -9.839, -12.21], [1.167, -4.386, -12.202], [0.307, -6.653, -12.22], [2.729, -7.55, -12.216], [0.0, -1.775, -10.453], [4.617, -4.45, -10.444], [1.536, -9.794, -10.357], [0.011, -7.073, -10.386], [3.045, -7.136, -10.378], [1.543, -4.421, -10.341], [4.61, -9.758, -10.299], [4.601, -6.23, -9.842], [0.0, -8.872, -9.821], [3.077, -3.56, -9.753], [4.618, -11.528, -9.757], [-0.019, -3.553, -9.726], [1.543, -6.208, -9.723], [3.083, -8.903, -9.71], [4.612, -6.221, -7.919], [-0.005, -8.881, -7.907], [3.088, -3.56, -7.867], [4.611, -11.556, -7.864], [0.004, -3.54, -7.847], [1.538, -6.212, -7.851], [3.066, -8.882, -7.835], [6.149, -5.339, -7.257], [1.546, -2.658, -7.243], [4.611, -7.986, -7.238], [3.085, -5.333, -7.241], [1.526, -7.995, -7.235], [-0.005, -5.326, -7.232], [3.078, -10.663, -7.226], [3.078, -10.66, -5.337], [1.531, -7.994, -5.342], [-0.003, -5.328, -5.342], [4.614, -7.989, -5.344], [3.08, -5.332, -5.347], [1.544, -2.662, -5.347], [-0.002, -0.006, -5.354], [3.078, -3.554, -4.718], [-0.003, -8.883, -4.719], [4.615, -11.55, -4.72], [3.074, -8.881, -4.72], [1.537, -6.217, -4.72], [0.001, -3.55, -4.721], [4.616, -6.217, -4.718], [3.077, -3.553, -2.831], [0.0, -8.882, -2.831], [4.615, -11.546, -2.831], [3.077, -8.882, -2.831], [1.538, -6.217, -2.831], [0.0, -3.553, -2.831], [4.615, -6.217, -2.831], [1.538, -4.441, -2.204], [0.0, -1.776, -2.204], [4.615, -4.441, -2.204], [1.538, -9.77, -2.204], [0.0, -7.105, -2.204], [4.615, -9.77, -2.204], [3.077, -7.105, -2.204], [1.538, -4.441, -0.317], [0.0, -1.776, -0.317], [4.615, -4.441, -0.317], [1.538, -9.77, -0.317], [0.0, -7.105, -0.317], [4.615, -9.77, -0.317], [3.077, -7.105, -0.317], [3.077, -10.658, 0.314], [1.538, -7.993, 0.314], [0.0, -5.329, 0.314], [4.615, -7.993, 0.314], [3.077, -5.329, 0.314], [1.538, -2.664, 0.314], [0.0, 0.0, 0.314], [3.077, -10.658, 2.206], [1.538, -7.993, 2.206], [0.0, -5.329, 2.206], [4.615, -7.993, 2.206], [3.077, -5.329, 2.206], [1.538, -2.664, 2.206], [0.0, 0.0, 2.206], [1.538, -4.441, 2.831], [0.0, -1.776, 2.831], [4.615, -4.441, 2.831], [1.538, -9.77, 2.831], [0.0, -7.105, 2.831], [4.615, -9.77, 2.831], [3.077, -7.105, 2.831], [1.54, -4.435, 4.717], [-0.005, -1.772, 4.718], [4.612, -4.437, 4.722], [1.538, -9.768, 4.719], [-0.004, -7.1, 4.721], [4.616, -9.767, 4.718], [3.074, -7.103, 4.719], [3.076, -3.547, 5.354], [-0.003, -8.88, 5.338], [4.609, -11.539, 5.35], [3.078, -8.882, 5.344], [1.536, -6.209, 5.342], [0.002, -3.549, 5.341], [4.609, -6.212, 5.348], [1.53, -6.203, 7.228], [3.078, -8.88, 7.229], [-0.003, -8.878, 7.221], [0.003, -3.547, 7.227], [4.6, -11.534, 7.242], [4.605, -6.209, 7.241], [3.072, -3.543, 7.255], [1.54, -7.985, 7.834], [-1.536, -7.983, 7.85], [4.62, -7.997, 7.856], [-0.015, -5.319, 7.865], [3.062, -5.319, 7.878], [1.531, -2.656, 7.87], [3.065, -10.642, 7.903], [1.545, -7.982, 9.698], [0.004, -0.001, 9.742], [4.637, -7.999, 9.734], [-0.029, -5.323, 9.755], [3.055, -5.329, 9.797], [3.056, -10.63, 9.823], [1.533, -2.648, 9.802], [4.618, -6.233, 10.318], [0.037, -8.834, 10.362], [1.488, -6.244, 10.364], [4.588, -11.549, 10.455], [-0.006, -3.566, 10.429], [3.085, -8.818, 10.464], [3.059, -3.552, 10.47], [4.617, -6.27, 12.152], [1.006, -6.24, 12.725], [0.592, -8.952, 12.752], [5.152, -9.833, 12.856], [2.571, -10.683, 12.904], [1.556, -3.592, 13.043], [4.554, -12.46, 13.006], [3.178, -8.062, 13.049], [3.352, -5.371, 13.11], [-0.263, -1.842, 13.09], [0.777, -7.588, 15.09], [4.937, -11.119, 15.147], [1.206, -4.953, 15.176], [2.762, -9.396, 15.172], [1.887, -2.236, 15.169], [5.379, -8.492, 15.214], [5.846, -5.812, 15.209], [3.392, -6.702, 15.217], [3.86, -4.034, 15.223], [2.314, -5.802, 17.389], [3.856, -10.256, 17.376], [0.775, -1.384, 17.378], [4.881, -4.996, 17.393], [0.267, -4.097, 17.377], [1.794, -8.517, 17.343], [2.824, -3.089, 17.382], [4.369, -7.52, 17.395], [-0.246, -6.66, 17.338], [2.531, -10.641, 19.593], [5.603, -7.084, 19.591], [0.975, -6.23, 19.605], [4.621, -12.461, 19.589], [1.546, -3.593, 19.59], [3.08, -8.042, 19.587], [3.64, -5.428, 19.594], [5.174, -9.861, 19.596], [0.572, -8.947, 19.606], [1.22, -4.952, 21.772], [2.797, -9.391, 21.847], [5.841, -5.836, 21.807], [3.865, -4.048, 21.748], [5.376, -8.461, 21.752], [0.775, -7.586, 21.859], [4.909, -11.112, 21.843], [1.864, -2.226, 21.776], [3.402, -6.676, 21.803]]}}, {"contact_face": "(0001)", "contact_strains_percent": [-1.7, -1.7], "area_angstrom2": 57.4, "formula": "C64Si111Ta24", "electron_barrier_eV": 1.47, "hole_barrier_eV": 1.44, "interface_energy_J_per_m2": 2.67, "rough_electron_barrier_at_the_opposite_face_eV": 0.8, "k_mesh": [4, 4, 1], "largest_force_eV_per_angstrom": 0.08, "relaxation_settled": true, "thickest_mixed_layer_angstrom": 0.0, "contact_atoms": 72, "contact_atoms_over_3.6_angstrom_from_the_semiconductors": 52, "structure_from_the_learned_potential": {"lattice_angstrom": [[-1.538, 7.993, 0.0], [-6.153, -5.329, 0.0], [0.758, -1.353, 40.726]], "species": ["Si", "Si", "Si", "Ta", "Ta", "Si", "Si", "Ta", "Si", "Ta", "Si", "Si", "Si", "Si", "Si", "Si", "Ta", "Ta", "C", "C", "C", "C", "C", "C", "C", "Si", "Si", "Si", "Si", "Si", "Si", "Si", "C", "C", "C", "C", "C", "C", "C", "Si", "Si", "Si", "Si", "Si", "Si", "Si", "C", "C", "C", "C", "C", "C", "C", "Si", "Si", "Si", "Si", "Si", "Si", "Si", "C", "C", "C", "C", "C", "C", "C", "Si", "Si", "Si", "Si", "Si", "Si", "Si", "C", "C", "C", "C", "C", "C", "C", "Si", "Si", "Si", "Si", "Si", "Si", "Si", "C", "C", "C", "C", "C", "C", "C", "Si", "Si", "Si", "Si", "Si", "Si", "Si", "C", "C", "C", "C", "C", "C", "C", "Si", "Si", "Si", "Si", "Si", "Si", "Si", "C", "C", "C", "C", "C", "C", "C", "Si", "Si", "Si", "Si", "Si", "Si", "Si", "C", "C", "C", "C", "C", "C", "C", "Si", "Si", "Si", "Si", "Si", "Si", "Si", "C", "Si", "Si", "Si", "Si", "Ta", "Ta", "Ta", "Si", "Si", "Ta", "Si", "Si", "Si", "Si", "Ta", "Si", "Si", "Ta", "Ta", "Ta", "Ta", "Si", "Si", "Si", "Si", "Si", "Si", "Si", "Si", "Si", "Ta", "Ta", "Ta", "Si", "Si", "Si", "Ta", "Ta", "Ta", "Si", "Si", "Si", "Si", "Si", "Si", "Ta", "Ta", "Ta", "Si", "Si", "Si", "Si", "Si", "Si"], "cartesian_positions_angstrom": [[-3.398, 4.925, -14.638], [-2.752, 2.174, -14.636], [-4.306, -2.234, -14.587], [-6.93, -1.328, -14.572], [-5.38, 3.095, -14.568], [-0.305, 1.333, -14.568], [-4.94, 0.435, -14.53], [-2.306, -0.451, -14.504], [-7.377, 1.354, -14.51], [-3.068, 3.551, -12.537], [-5.69, 4.37, -12.354], [-6.63, -2.586, -12.343], [-1.182, 5.45, -12.344], [-4.934, 1.65, -12.327], [-2.361, 1.041, -12.325], [-3.796, 6.034, -12.312], [-4.662, -0.899, -12.298], [-7.643, 2.666, -12.213], [-6.144, -1.799, -10.451], [-6.181, 3.578, -10.432], [-3.061, -1.736, -10.427], [-1.552, 0.82, -10.418], [-4.648, 0.868, -10.408], [-1.496, 6.258, -10.4], [-3.079, 3.547, -10.314], [-1.542, 4.438, -9.799], [-4.607, 4.438, -9.789], [-3.088, 1.776, -9.776], [-6.169, -3.554, -9.763], [-6.138, 1.788, -9.746], [-1.532, -0.905, -9.738], [-4.62, -0.892, -9.705], [-1.524, 4.45, -7.89], [-4.63, 4.448, -7.887], [-6.166, -3.554, -7.879], [-3.076, 1.759, -7.879], [-6.147, 1.79, -7.863], [-1.535, -0.899, -7.859], [-4.618, -0.895, -7.846], [-1.546, 2.669, -7.245], [-3.076, 5.318, -7.242], [-4.608, 2.67, -7.238], [-6.154, -5.328, -7.23], [-6.159, 0.008, -7.229], [-4.621, -2.677, -7.229], [-3.07, -0.002, -7.225], [-4.619, -2.667, -5.343], [-6.155, 0.003, -5.343], [-3.077, -0.002, -5.341], [-4.613, 2.666, -5.348], [-0.002, 0.001, -5.344], [-1.541, 2.665, -5.351], [-3.078, 5.325, -5.35], [-6.157, -3.552, -4.716], [-1.539, 4.44, -4.717], [-4.617, -0.889, -4.716], [-6.152, 1.779, -4.716], [-1.538, -0.892, -4.716], [-3.077, 1.777, -4.717], [-4.615, 4.44, -4.716], [-6.153, -3.553, -2.831], [-1.538, 4.441, -2.831], [-4.615, -0.888, -2.831], [-6.153, 1.776, -2.831], [-1.538, -0.888, -2.831], [-3.077, 1.776, -2.831], [-4.615, 4.441, -2.831], [-1.538, 0.888, -2.204], [-3.077, 3.553, -2.204], [-6.153, -1.776, -2.204], [-1.538, 6.217, -2.204], [-3.077, -1.776, -2.204], [-4.615, 0.888, -2.204], [-6.153, 3.553, -2.204], [-1.538, 0.888, -0.317], [-3.077, 3.553, -0.317], [-6.153, -1.776, -0.317], [-1.538, 6.217, -0.317], [-3.077, -1.776, -0.317], [-4.615, 0.888, -0.317], [-6.153, 3.553, -0.317], [-4.615, -2.664, 0.314], [-6.153, 0.0, 0.314], [-3.077, 0.0, 0.314], [-4.615, 2.664, 0.314], [0.0, 0.0, 0.314], [-1.538, 2.664, 0.314], [-3.077, 5.329, 0.314], [-4.615, -2.664, 2.206], [-6.153, 0.0, 2.206], [-3.077, 0.0, 2.206], [-4.615, 2.664, 2.206], [0.0, 0.0, 2.206], [-1.538, 2.664, 2.206], [-3.077, 5.329, 2.206], [-1.538, 0.888, 2.831], [-3.077, 3.553, 2.831], [-6.153, -1.776, 2.831], [-1.538, 6.217, 2.831], [-3.077, -1.776, 2.831], [-4.615, 0.888, 2.831], [-6.153, 3.553, 2.831], [-1.542, 0.89, 4.719], [-3.074, 3.553, 4.719], [-6.151, -1.778, 4.72], [-1.536, 6.219, 4.723], [-3.074, -1.775, 4.721], [-4.619, 0.891, 4.719], [-6.154, 3.551, 4.719], [-6.156, -3.558, 5.346], [-1.534, 4.441, 5.35], [-4.614, -0.885, 5.343], [-6.154, 1.779, 5.358], [-1.535, -0.884, 5.35], [-3.082, 1.777, 5.347], [-4.614, 4.438, 5.341], [-4.613, -0.883, 7.229], [-6.159, -3.559, 7.234], [-4.616, 4.438, 7.226], [-3.089, 1.776, 7.236], [-1.53, -0.88, 7.24], [-1.532, 4.441, 7.242], [-6.152, 1.783, 7.258], [-4.621, -2.664, 7.84], [-3.083, 5.334, 7.846], [-1.548, 2.651, 7.86], [-3.072, -0.0, 7.868], [-6.142, 0.006, 7.874], [-4.615, 2.671, 7.885], [-7.686, 2.67, 7.908], [-4.628, -2.66, 9.708], [-3.084, 5.326, 9.726], [-1.564, 2.647, 9.742], [-3.065, -0.011, 9.761], [-6.142, 0.001, 9.786], [-6.144, -5.316, 9.83], [-4.612, 2.68, 9.82], [-1.548, 4.426, 10.307], [-4.643, 4.494, 10.373], [-4.594, -0.916, 10.383], [-1.533, -0.902, 10.445], [-3.074, 1.748, 10.441], [-6.163, -3.51, 10.455], [-6.137, 1.776, 10.481], [-1.55, 4.422, 12.124], [-4.116, -0.874, 12.757], [-5.154, 4.401, 12.783], [-2.095, 0.826, 12.866], [-7.173, 2.683, 12.951], [-4.636, 1.76, 12.975], [-3.059, 6.2, 12.995], [-6.211, -2.693, 13.026], [-2.78, 3.501, 13.105], [-6.476, 0.01, 13.118], [-3.867, -2.244, 15.075], [-1.76, -0.42, 15.148], [-4.411, 0.394, 15.164], [-5.963, -4.073, 15.173], [-4.849, 3.119, 15.175], [-2.313, 2.184, 15.202], [-2.874, 4.848, 15.203], [-6.388, -1.334, 15.212], [-6.943, 1.318, 15.229], [-6.172, 3.528, 17.374], [-1.554, 4.416, 17.385], [-3.09, -0.026, 17.367], [-2.094, 7.143, 17.382], [-3.624, 2.706, 17.377], [-5.133, -1.745, 17.36], [-5.63, 0.799, 17.381], [-1.025, 1.693, 17.382], [-4.13, 5.25, 17.355], [-7.253, 2.657, 19.566], [-2.641, 3.548, 19.574], [-4.176, -0.891, 19.568], [-3.095, 6.19, 19.566], [-4.631, 1.751, 19.569], [-6.169, -2.688, 19.568], [-6.623, -0.041, 19.576], [-2.013, 0.845, 19.57], [-5.087, 4.397, 19.571], [-6.935, 1.311, 21.77], [-2.319, 2.197, 21.769], [-3.86, -2.247, 21.769], [-2.878, 4.823, 21.766], [-4.415, 0.38, 21.764], [-5.957, -4.061, 21.759], [-4.836, 3.127, 21.762], [-6.376, -1.314, 21.765], [-1.76, -0.428, 21.765], [-6.166, 3.528, 23.95], [-1.544, 4.431, 23.962], [-3.092, -0.04, 23.959], [-2.08, 7.137, 23.981], [-3.619, 2.694, 23.954], [-5.158, -1.741, 23.959], [-5.634, 0.804, 23.961], [-1.019, 1.698, 23.95], [-4.096, 5.252, 23.978]]}, "structure_relaxed_in_r2scan": {"lattice_angstrom": [[-1.538, 7.993, 0.0], [-6.153, -5.329, 0.0], [0.747, -1.368, 40.8]], "species": ["Si", "Si", "Si", "Ta", "Ta", "Si", "Si", "Ta", "Si", "Ta", "Si", "Si", "Si", "Si", "Si", "Si", "Ta", "Ta", "C", "C", "C", "C", "C", "C", "C", "Si", "Si", "Si", "Si", "Si", "Si", "Si", "C", "C", "C", "C", "C", "C", "C", "Si", "Si", "Si", "Si", "Si", "Si", "Si", "C", "C", "C", "C", "C", "C", "C", "Si", "Si", "Si", "Si", "Si", "Si", "Si", "C", "C", "C", "C", "C", "C", "C", "Si", "Si", "Si", "Si", "Si", "Si", "Si", "C", "C", "C", "C", "C", "C", "C", "Si", "Si", "Si", "Si", "Si", "Si", "Si", "C", "C", "C", "C", "C", "C", "C", "Si", "Si", "Si", "Si", "Si", "Si", "Si", "C", "C", "C", "C", "C", "C", "C", "Si", "Si", "Si", "Si", "Si", "Si", "Si", "C", "C", "C", "C", "C", "C", "C", "Si", "Si", "Si", "Si", "Si", "Si", "Si", "C", "C", "C", "C", "C", "C", "C", "Si", "Si", "Si", "Si", "Si", "Si", "Si", "C", "Si", "Si", "Si", "Si", "Ta", "Ta", "Ta", "Si", "Si", "Ta", "Si", "Si", "Si", "Si", "Ta", "Si", "Si", "Ta", "Ta", "Ta", "Ta", "Si", "Si", "Si", "Si", "Si", "Si", "Si", "Si", "Si", "Ta", "Ta", "Ta", "Si", "Si", "Si", "Ta", "Ta", "Ta", "Si", "Si", "Si", "Si", "Si", "Si", "Ta", "Ta", "Ta", "Si", "Si", "Si", "Si", "Si", "Si"], "cartesian_positions_angstrom": [[-3.397, 4.919, -14.651], [-2.757, 2.197, -14.653], [-4.306, -2.232, -14.582], [-6.938, -1.308, -14.604], [-5.37, 3.095, -14.602], [-0.306, 1.347, -14.567], [-4.928, 0.444, -14.53], [-2.309, -0.441, -14.508], [-7.39, 1.354, -14.521], [-3.076, 3.555, -12.572], [-5.704, 4.379, -12.374], [-6.633, -2.574, -12.363], [-1.178, 5.466, -12.324], [-4.956, 1.654, -12.324], [-2.364, 1.066, -12.341], [-3.787, 6.03, -12.328], [-4.676, -0.914, -12.266], [-7.634, 2.694, -12.206], [-6.152, -1.784, -10.442], [-6.182, 3.567, -10.421], [-3.077, -1.74, -10.432], [-1.558, 0.829, -10.435], [-4.65, 0.855, -10.407], [-1.498, 6.256, -10.398], [-3.082, 3.544, -10.3], [-1.558, 4.434, -9.789], [-4.605, 4.429, -9.793], [-3.09, 1.784, -9.779], [-6.166, -3.548, -9.769], [-6.142, 1.78, -9.744], [-1.545, -0.9, -9.752], [-4.627, -0.888, -9.688], [-1.524, 4.453, -7.881], [-4.631, 4.451, -7.883], [-6.167, -3.556, -7.882], [-3.075, 1.755, -7.878], [-6.142, 1.787, -7.862], [-1.534, -0.898, -7.87], [-4.615, -0.896, -7.84], [-1.545, 2.668, -7.249], [-3.077, 5.321, -7.245], [-4.606, 2.67, -7.243], [-6.152, -5.331, -7.238], [-6.158, 0.008, -7.226], [-4.62, -2.678, -7.229], [-3.066, -0.004, -7.226], [-4.619, -2.669, -5.342], [-6.151, 0.003, -5.34], [-3.074, -0.003, -5.34], [-4.61, 2.666, -5.349], [-0.0, -0.0, -5.347], [-1.539, 2.666, -5.353], [-3.077, 5.326, -5.35], [-6.157, -3.553, -4.716], [-1.539, 4.441, -4.718], [-4.615, -0.89, -4.714], [-6.15, 1.78, -4.717], [-1.537, -0.892, -4.716], [-3.075, 1.777, -4.717], [-4.614, 4.439, -4.716], [-6.153, -3.553, -2.831], [-1.538, 4.441, -2.831], [-4.615, -0.888, -2.831], [-6.153, 1.776, -2.831], [-1.538, -0.888, -2.831], [-3.077, 1.776, -2.831], [-4.615, 4.441, -2.831], [-1.538, 0.888, -2.204], [-3.077, 3.553, -2.204], [-6.153, -1.776, -2.204], [-1.538, 6.217, -2.204], [-3.077, -1.776, -2.204], [-4.615, 0.888, -2.204], [-6.153, 3.553, -2.204], [-1.538, 0.888, -0.317], [-3.077, 3.553, -0.317], [-6.153, -1.776, -0.317], [-1.538, 6.217, -0.317], [-3.077, -1.776, -0.317], [-4.615, 0.888, -0.317], [-6.153, 3.553, -0.317], [-4.615, -2.664, 0.314], [-6.153, 0.0, 0.314], [-3.077, 0.0, 0.314], [-4.615, 2.664, 0.314], [0.0, 0.0, 0.314], [-1.538, 2.664, 0.314], [-3.077, 5.329, 0.314], [-4.615, -2.664, 2.206], [-6.153, 0.0, 2.206], [-3.077, 0.0, 2.206], [-4.615, 2.664, 2.206], [0.0, 0.0, 2.206], [-1.538, 2.664, 2.206], [-3.077, 5.329, 2.206], [-1.538, 0.888, 2.831], [-3.077, 3.553, 2.831], [-6.153, -1.776, 2.831], [-1.538, 6.217, 2.831], [-3.077, -1.776, 2.831], [-4.615, 0.888, 2.831], [-6.153, 3.553, 2.831], [-1.538, 0.892, 4.714], [-3.072, 3.556, 4.712], [-6.148, -1.775, 4.716], [-1.534, 6.221, 4.719], [-3.07, -1.771, 4.716], [-4.616, 0.894, 4.714], [-6.151, 3.554, 4.714], [-6.152, -3.554, 5.346], [-1.531, 4.444, 5.345], [-4.609, -0.881, 5.341], [-6.151, 1.782, 5.353], [-1.53, -0.879, 5.349], [-3.077, 1.78, 5.34], [-4.61, 4.442, 5.335], [-4.602, -0.875, 7.222], [-6.151, -3.552, 7.229], [-4.61, 4.446, 7.212], [-3.078, 1.78, 7.222], [-1.521, -0.872, 7.239], [-1.526, 4.447, 7.231], [-6.146, 1.787, 7.25], [-4.612, -2.656, 7.834], [-3.076, 5.341, 7.84], [-1.541, 2.658, 7.854], [-3.06, 0.01, 7.869], [-6.135, 0.009, 7.869], [-4.605, 2.677, 7.865], [-7.675, 2.678, 7.909], [-4.617, -2.653, 9.7], [-3.076, 5.334, 9.721], [-1.558, 2.655, 9.728], [-3.049, 0.008, 9.76], [-6.129, -0.001, 9.775], [-6.123, -5.306, 9.836], [-4.607, 2.691, 9.787], [-1.54, 4.428, 10.295], [-4.639, 4.496, 10.352], [-4.574, -0.912, 10.364], [-1.51, -0.893, 10.455], [-3.076, 1.773, 10.428], [-6.16, -3.489, 10.467], [-6.116, 1.766, 10.474], [-1.565, 4.396, 12.116], [-4.108, -0.9, 12.732], [-5.212, 4.367, 12.756], [-2.125, 0.824, 12.886], [-7.201, 2.654, 12.97], [-4.664, 1.741, 13.024], [-3.066, 6.171, 12.991], [-6.254, -2.719, 13.047], [-2.803, 3.473, 13.073], [-6.483, -0.045, 13.12], [-3.873, -2.253, 15.114], [-1.79, -0.435, 15.149], [-4.414, 0.361, 15.172], [-5.972, -4.086, 15.178], [-4.882, 3.116, 15.164], [-2.327, 2.162, 15.216], [-2.878, 4.815, 15.2], [-6.41, -1.346, 15.215], [-6.963, 1.298, 15.246], [-6.18, 3.512, 17.396], [-1.568, 4.41, 17.416], [-3.104, -0.037, 17.402], [-2.106, 7.128, 17.411], [-3.631, 2.692, 17.397], [-5.151, -1.761, 17.386], [-5.646, 0.79, 17.402], [-1.036, 1.686, 17.41], [-4.134, 5.243, 17.382], [-7.263, 2.646, 19.594], [-2.652, 3.538, 19.601], [-4.19, -0.905, 19.599], [-3.107, 6.181, 19.608], [-4.639, 1.743, 19.602], [-6.181, -2.698, 19.606], [-6.631, -0.05, 19.6], [-2.023, 0.835, 19.601], [-5.097, 4.39, 19.596], [-6.946, 1.301, 21.799], [-2.335, 2.188, 21.809], [-3.874, -2.256, 21.8], [-2.892, 4.814, 21.807], [-4.431, 0.369, 21.803], [-5.966, -4.076, 21.796], [-4.854, 3.12, 21.798], [-6.392, -1.321, 21.802], [-1.772, -0.44, 21.807], [-6.181, 3.524, 23.996], [-1.555, 4.418, 24.008], [-3.108, -0.043, 24.009], [-2.074, 7.123, 24.042], [-3.634, 2.7, 24.01], [-5.162, -1.743, 24.013], [-5.662, 0.794, 24.017], [-1.029, 1.678, 24.008], [-4.123, 5.25, 24.038]]}}], "notes_on_the_results": {"notes": ["the search could add or remove atoms at the chemical potentials given, as if from a reservoir, and the interface energy includes what that gained; had the two crystals been their only source, with pure elements left over, the same cells would give 2.65 J/m², or less if those elements reacted in turn"]}, "run_times": ["structure search with the learned potential PET-MAD, 3 runs (188 to 232 atoms): 1,107 to 1,463 s each on 16 vCPUs (AMD EPYC).", "r²SCAN relaxation in our DFT code, 2 runs (188 to 199 atoms): 223 to 251 s each on 16 vCPUs (AMD EPYC).", "r²SCAN single point in our DFT code (188 atoms): 619 s on 16 vCPUs (Intel Xeon).", "r²SCAN single point in our DFT code (199 atoms): 188 s on 16 vCPUs (AMD EPYC)."]}